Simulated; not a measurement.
{"formula": "Si2ON2", "space_group": "Cmc2_1", "property": "point defect", "of": {"defect": "Sc on Si's site"}, "method": {"name": "r²SCAN supercell at one k-point, searched from several starting structures in PBEsol, corrected for its size, and set against HSE06's band edges, with the energies of the states that are stable or nearly so from a larger supercell of 160 atoms", "program": "VASP 6.6.1, with our DFT code for the band edges and the permittivity, and pydefect 0.10.1 for the correction", "known_error": "Twenty-four acceptors' levels were 0.26 eV from measured ones on average, and mostly too deep, and localised holes were up to 0.8 eV too deep; formation energies were 0.5 eV off for Schottky and Frenkel pairs, nearly all in halides, and a like calculation of neutral oxygen vacancies was 0.8 eV off; those tests had no larger supercell, with which 21 acceptors' error fell from 0.22 to 0.16 eV. This method failed a later check on 3d metals on a host atom's site, though it would have passed without the cases in Ge. It missed 8 of 35 measured levels, and we allowed at most a fifth. With each missed one put at a band edge, it was off by 19% of the gap on average, and a guess of mid-gap by 23%. That leaves out 10 more, which it hadn't been run for. Of the 19 in hosts other than Ge it missed 1, and was off by 10%, against that guess's 24%."}, "notes": ["Charges from +1 to −2 were calculated, in a supercell of 80 atoms whose images lie 10.5 Å apart. There, at one mean-value k-point, away from Γ, VASP relaxed 21 defect structures with PBEsol, and then, with r²SCAN, the best at each charge that the defect held. A relaxation stops, often at its first step in the second functional, once it is predicted to gain under 4 meV more in the first or 8 meV in the second, and that gain is counted. One that runs out of steps may have up to 50 meV left. The size correction (after Kumagai and Oba) uses a static permittivity of 5.3 to 6.4 by axis.", "Where Sc has a partly filled d or f shell, its levels are less sure, since r²SCAN misplaces such a shell.", "The remaining notes are on the crystal's structure and ground state.", "The gap in r²SCAN is typically 20 to 30% too narrow, by our tests."], "caution": "Some of these results are doubtful; see the notes after them.", "values": {"host_band_gap_eV": 6.61, "stable_charges": [0, -1], "further_charges_may_be_stable": true, "transition_levels": [{"charges": "0/-1", "above_valence_band_eV": 1.39, "below_conduction_band_eV": 5.21, "kind": "hole localised at the defect"}], "formation_energy_with_fermi_level_at_valence_band_top_eV": {"0": 4.4, "-1": 5.79, "-2": 12.59}, "formation_energy_with_fermi_level_in_mid_gap_eV": 2.49, "growth_for_these_energies": {"favours_the_defect": "most", "chemical_potentials_from_elements_at_0_K_eV": {"Sc": -3.86, "Si": -1.62}, "in_equilibrium_with": ["N₂ gas at 1000 K and 1 bar", "solid Si₃N₄ from the Materials Project", "solid Sc₂O₃ from the Materials Project"]}, "unpaired_electrons": {"0": 1, "-1": 0}, "capture_of_a_carrier": {"charge_before": 0, "captures": "electron", "zero_phonon_line_eV": 5.21, "relaxation_energy_eV": 1.07, "mean_phonon_energy_meV": 85, "huang_rhys_factor": 12.6, "classical_barrier_to_nonradiative_capture_eV": 3.99, "emission_peak_if_radiative_eV": 4.14, "emission_width_at_300_K_eV": 0.74}}, "structure": {"cell": {"a": 8.885, "b": 5.501, "c": 4.856}, "sites": [["Si", "8b", 0.1768, 0.1506, 0], ["O", "4a", 0, 0.2108, 0.0513], ["N", "8b", 0.2183, 0.1241, 0.6552]], "relaxed_in": "r²SCAN", "starting_structure": "a measured one from the Crystallography Open Database"}, "ground_state": {"method": "r²SCAN", "program": "our DFT code", "energy_above_hull_meV_per_atom": 0, "magnetic_order": "none"}, "notes_on_the_results": {"notes": ["Aligned by the mean electrostatic potential, HSE06's valence-band top lies 0.71 eV below r²SCAN's, and its conduction-band bottom 0.27 eV above r²SCAN's, whose gap is 5.63 eV with the supercell's settings. Unless it is said below, a deep level stays put while those edges move, so its depth changes by that edge's shift.", "With r²SCAN, VASP also relaxed the states that are stable or nearly so in a larger supercell, of 160 atoms whose images lie 13.2 Å apart, and corrected them likewise. That changed their energies by −0.06 eV at 0 with the hole trapped, −0.11 eV at −1 and −0.12 eV at −2. The results include those changes, while the structures, the relaxation that follows a capture and any other state's energy are the first cell's. Counting from the valence-band top, the first cell alone gave (0/−1) at 1.44 eV. A still larger cell might move the formation energy by up to as much again, either way.", "At the level (0/−1) the hole is localised on a single N (one with 1 Sc and 2 Si neighbours). Its energy is taken from the orbital that it empties, in the distorted cell with that orbital filled, since r²SCAN would spread it out, and moves with the valence-band top from r²SCAN to HSE06. It isn't known whether the defect can turn positive, since no starting structure put a second hole into the first one's distortion.", "At a charge of −1, it has 1 O at 1.92 Å and 3 N at 2.00 to 2.04 Å, where Si had 1 O at 1.62 Å and 3 N at 1.72 Å. At a charge of 0 the defect has the localised hole. 72% of its orbital is on one N. The N's 2 bonds to Si, of 1.67 Å, lengthen by 0.07 Å, and its bond to Sc, of 2.04 Å, lengthens by 0.16 Å.", "At a charge of 0 the defect can capture an electron from the conduction-band bottom, which frees 5.21 eV. The atoms then move, by 2.0 amu^½ Å in mass-weighted distance, and give 1.07 eV to phonons, so the emission peaks at 4.14 eV. Of that relaxation, 0.30 eV is the correction for the cell's size, mostly for the ions' polarisation beyond it. The motion and its forces are only those within the cell. By the forces that set off that motion, the phonons' mean energy is 85 meV, and so the Huang–Rhys factor is 13. That makes the band 0.71 eV wide at half its height in the cold, and 0.74 eV at 300 K. The two states' parabolas cross 4.0 eV up, which is the classical barrier to capture without light. Any error in HSE06's gap passes into these energies. Stiff modes rule the phonons' mean energy, so the Huang–Rhys factor is a lower bound. The electron is taken from its band's edge, though by this method it first traps itself in this crystal, by perhaps 0.17 eV, which would lower the zero-phonon line by as much. In our tests in GaN, this method's emission peaks were 0.15 to 0.9 eV too low.", "By this method a hole also traps itself in the perfect crystal, by 0.26 eV, so no more than the rest of its depth binds it to the defect.", "N₂ and O₂ are taken as no richer than at 1000 K and 1 bar, and all else is at 0 K. With the Fermi level less than 0.82 eV below the conduction-band bottom its energy is below zero, so it would form until it had pushed the Fermi level back. The supercell's shape and volume were held, and the strain around this Sc reaches its images, so the formation energies may be too high or too low.", "Only the nearest neighbours are listed, so longer bonds may be left out. HSE06 often makes so wide a gap too narrow, by a few tenths of an eV or, in the widest, by over 2 eV, so levels may lie further from one edge or both than is given, and one just inside the true gap may be missed. The edges' error also passes into the formation energies of charged states, and of those with a shallow or localised carrier.", "The functionals r²SCAN, HSE06 and DD-RSH-CAM agree that this defect can turn negative (an acceptor level), and that it is stable at a charge of 0 and −1. A level counts here however deep it is, and needn't dope the crystal. Further charges may be stable in each. The one level that can be compared is (0/−1): r²SCAN, HSE06 and DD-RSH-CAM put it 21%, 12% and 25% of the way up their gaps, and differ by 13% of the gap. These results aren't independent: each hybrid starts from r²SCAN's structures and spins and tries no other charge, and r²SCAN takes HSE06's band edges.", "Across a series of dopants on Si's site in this crystal, r²SCAN, HSE06 and DD-RSH-CAM mostly agree on the trend of the levels that all three give as values. Among 9 dopants, 36 pairs of those levels have the same charges and lie at least 5% of the gap apart in some functional, and all three put 34 of these pairs in the same order. That leaves out any level that one of them doesn't settle, on which they may agree less. On whether a dopant can turn positive, negative, both or neither anywhere in the gap, they agree for 6 of the 7 whose stable charges all three give."]}, "run_times": {"this_property": ["Our DFT code, r²SCAN single point (10 atoms, 72 k-points): 4 s on 4 vCPUs (AMD EPYC).", "Our DFT code, HSE06 single point with band energies (10 atoms, 60 k-points, bands at 2 k-points): 28 s on 16 vCPUs (AMD EPYC).", "Our DFT code, r²SCAN single point with band energies (10 atoms, 180 k-points, bands at 4 k-points): 5 s on 4 vCPUs (AMD EPYC).", "Our DFT code, r²SCAN DFPT Γ-point phonons, permittivity and Born charges with their ground state (10 atoms, 72 k-points, further k-points of its own for the field's response): 14 s on 16 vCPUs (AMD EPYC).", "pydefect, finite-size charge corrections, 33 runs: 2 to 4 s each on 4 vCPUs (AMD EPYC), summing to 72 s.", "Its runs, timed or not, include those on the perfect crystal, and any on an element, but not those behind its hull of competing phases."]}}